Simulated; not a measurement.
{"formula": "Cs2NpPu2S6", "space_group": "C2/m", "property": "band gap", "method": {"name": "HSE06, without phonons or spin–orbit coupling", "program": "dft", "known_error": "We have no test on such magnets, and in our tests on four magnetic dioxides of actinides HSE06 missed the measured gap by 0.3 eV on average."}, "notes": ["The least direct gap is taken within one spin.", "HSE06 with spin–orbit coupling isn't set up here for magnets.", "Spin–orbit coupling, which is left out, splits a partly filled f shell, and may change this gap markedly.", "Coordinates of k are in the reciprocal axes of the conventional cell.", "The remaining notes are on the crystal's structure and ground state.", "A partly filled 5f shell has several states in r²SCAN, and a calculation can end in one that is up to 0.1 eV per atom above the lowest, with another gap and another ranking of the magnetic orders.", "The ground state's moments on neptunium and plutonium are the spins alone, without the orbital moments that spin–orbit coupling brings. The real moments on neptunium and plutonium, and their order, may be quite different, or they may vanish.", "r²SCAN puts the filled 5f levels of neptunium and plutonium too high and the empty ones too low, so the real gap may be much wider than r²SCAN's.", "r²SCAN+rVV10 can choose the wrong magnetic order, or give one to a crystal that really has none."], "caution": "The crystal's structure or ground state is in some doubt; see the notes after the results.", "values": {"band_gap_eV": 1.93, "gap_type": "indirect, but nearly direct", "valence_top_at": "Γ", "conduction_bottom_at": "zone-boundary point k = (0.5, 0.5, −0.5)", "least_direct_gap_eV": 1.95, "least_direct_gap_at": "zone-boundary point k = (0.5, 0.5, −0.5)", "band_gap_with_spin_orbit_eV": null}, "structure": {"cell": {"a": 7.072, "b": 12.322, "c": 8.461, "beta": 106.48}, "sites": [["Cs", "4g", 0, 0.1687, 0], ["Np", "2c", 0, 0, 0.5], ["Pu", "4h", 0, 0.3341, 0.5], ["S", "4i", 0.2644, 0, 0.3213], ["S", "8j", 0.2217, 0.163, 0.6776]], "relaxed_in": "r²SCAN+rVV10", "starting_structure": "a calculated one from the Alexandria database"}, "ground_state": {"method": "r²SCAN+rVV10", "program": "dft", "energy_above_hull_meV_per_atom": 0, "band_gap_eV": 0.52, "magnetic_order": "ferromagnetic", "kind_of_order_is_decided_in_this_method": false}, "notes_on_the_results": {"notes": ["Both edges belong to the majority spin.", "The remaining notes are on the crystal's structure and ground state.", "The magnetic order is undecided, since the runs disagree on how the lowest states rank.", "The magnetic order is in doubt, since the runs that ranked the orders may have filled the orbitals differently."]}, "run_times": {"this_property": ["HSE06 single point with band energies, 2 runs (11 atoms, 3×3×3 k-mesh, bands at 8 k-points, spin-polarised): 6.2 to 8.4 min each on 16 vCPUs (AMD EPYC).", "PBEsol+U single point, 2 runs (11 atoms, 8 k-points, spin-polarised): 15 to 44 s each on 4 vCPUs (AMD EPYC).", "PBEsol+U search for the lowest filling of the orbitals (11 atoms, 8 k-points, spin-polarised, light settings): 54 s on 4 vCPUs (AMD EPYC).", "Together these used 4.0 vCPU-hours."]}}